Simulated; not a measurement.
{"formula": "Sc2MgBi", "space_group": "P4/mmm", "property": "relaxed structure and formation energy", "method": {"name": "r²SCAN", "program": "dft", "known_error": "On compounds other than oxides and halides in our tests, it missed measured formation enthalpies by 0.06 eV per atom and volumes by 1.6% on average. Its competing phases and elements may have used any of our builds. Put on one zero, their energies agreed within 0.13 meV per atom in nine of ten, but about one magnetic run in fifty ended in another state."}, "notes": ["A learned potential took the relaxation's first steps, and DFT finished it. No distortion of lower symmetry was looked for, except any that an order of spins or orbitals brings, so the crystal may be unstable against one.", "The hull is built from a list of measured and predicted phases of these elements, in the same method. Most of those were relaxed by a learned potential and then loosely by DFT, which in a few left the potential's cell as it was.", "In our tests the cohesive energies of 22 transition metals missed by 0.4 eV per atom on average, and a compound carries its elements' errors in proportion.", "Without spin–orbit coupling, which lowers free atoms of Tl, Pb, Bi and Po, the cohesive energy is too high.", "The formation energy is relative to hcp Sc (ferromagnetic in r²SCAN, unlike the real metal; the moments lower that metal by about 40 meV per Sc atom), hcp Mg and rhombohedral Bi.", "Our list of phases has no other structure of this formula, so none was compared.", "r²SCAN can give a metal moments that are too large, or that the real one lacks, and can choose the wrong order."], "caution": "Some of these results are doubtful; see the notes after them.", "values": {"formation_energy_eV_per_atom": -0.406, "energy_above_hull_meV_per_atom": 89, "cohesive_energy_eV_per_atom": 3.42, "band_gap_eV": 0.0, "states_at_fermi_level_per_eV_per_atom": 0.14, "unenhanced_sommerfeld_coefficient_mJ_per_K2_per_mol_of_atoms": 0.33, "density_g_per_cm3": 5.64, "volume_Å3_per_atom": 23.79, "magnetic_order": "antiferromagnetic", "kind_of_order_is_decided_in_this_method": true, "net_moment_μB_per_formula_unit": 0.0, "formation_energy_with_spin_orbit_eV_per_atom": -0.384, "band_gap_with_spin_orbit_eV": 0.0, "states_at_fermi_level_with_spin_orbit_per_eV_per_atom": 0.14, "dimensions_of_bonding": 3, "is_polar": false, "nearest_neighbours_Å": {"Sc–Sc": 3.04, "Sc–Bi": 3.14, "Mg–Bi": 3.16}, "neighbours": {"Sc": "2 Sc at 3.04 and 3.28 Å, 4 Bi at 3.14 Å and 4 Mg at 3.20 Å", "Mg": "2 Bi at 3.16 Å and 8 Sc at 3.20 Å", "Bi": "8 Sc at 3.14 Å and 2 Mg at 3.16 Å"}, "shortest_distances_of_other_pairs_Å": {"Mg–Mg": 3.88, "Bi–Bi": 3.88}, "lowest_mixture_of_other_formulas": [{"formula": "Sc2Bi", "space_group": "P4/nmm", "share_of_atoms": 0.75, "formation_energy_eV_per_atom": -0.66, "structure_is_by_analogy": true}, {"formula": "Mg", "share_of_atoms": 0.25}], "energy_above_that_mixture_meV_per_atom": 89}, "structure": {"cell": {"a": 3.88, "c": 6.32}, "sites": [["Sc", "2g", 0, 0, 0.2594], ["Mg", "1c", 0.5, 0.5, 0], ["Bi", "1d", 0.5, 0.5, 0.5]], "relaxed_in": "r²SCAN", "before_relaxation": {"source": "a calculated one from the Alexandria database", "space_group": "P4/mmm", "cell": {"a": 3.876, "c": 6.377}, "sites": [["Sc", "2g", 0, 0, 0.2536], ["Mg", "1c", 0.5, 0.5, 0], ["Bi", "1d", 0.5, 0.5, 0.5]]}}, "notes_on_the_results": {"notes": ["The values with spin–orbit coupling rest on a further run, with no atom moved and the spins started along c. All the others leave it out. In our tests on four compounds of Pb, formation energies lay 0.12 eV per atom below measured enthalpies on average without the coupling, and 0.03 below with it. The coupling's change in the states at the Fermi level is only rough, above all near a band's edge, since its tetrahedra aren't corrected for the bands' curvature. The states vary steeply with energy near the Fermi level, so their average can be far from the density at that level itself.", "The states at the Fermi level are averaged over about 0.1 eV. Its bands overlap so little that this average may be what gives it most of them, so they and the Sommerfeld coefficient are only rough.", "It has no gap, as the valence and conduction bands overlap, by at least 0.16 eV.", "With spin–orbit coupling it has no gap, as the valence and conduction bands overlap by at least 0.13 eV. Without it there is none, as they overlap by at least 0.16 eV. The two overlaps come from different k-points, so a change in them needn't all be the coupling's.", "Its bands, in r²SCAN, touch or overlap only slightly, and that functional can close a real gap."]}, "run_times": {"relaxation_and_ground_state": ["The learned potential PET-MAD, first guess at the structure, which DFT may not use (4 atoms): 15 s on 4 vCPUs (AMD EPYC).", "r²SCAN single point, 15 runs: from 5 s (4 atoms, 100 k-points, spin-polarised) to 17 s (8 atoms, 256 k-points, spin-polarised, light settings) on 4 vCPUs (AMD EPYC), summing to 2.8 min.", "r²SCAN single point, 2 runs (8 atoms, 1,152 k-points, spin-polarised): 17 to 26 s each on 16 vCPUs (AMD EPYC).", "r²SCAN relaxation (4 atoms, 384 k-points, spin-polarised, 6 steps): 18 s on 4 vCPUs (AMD EPYC).", "r²SCAN relaxation, 3 runs (spin-polarised, 4 steps): from 10 s (8 atoms, 196 k-points) to 17 s (4 atoms, 2,304 k-points) on 16 vCPUs (AMD EPYC), summing to 41 s.", "r²SCAN single point (4 atoms, 490 k-points, spin-polarised, light settings): 67 s on 4 vCPUs (AMD EPYC).", "r²SCAN single point with band energies, 3 runs (8 atoms, 1,152 k-points, spin-polarised): from 18 s (bands at 7 k-points) to 29 s (bands at 376 k-points) on 16 vCPUs (AMD EPYC), summing to 70 s.", "r²SCAN single point with density of states (8 atoms, 128 k-points, 1,024-point k-mesh for the density of states, spin-polarised): 15 s on 16 vCPUs (AMD EPYC).", "r²SCAN+SOC single point with density of states (8 atoms, 128 k-points, 1,024-point k-mesh for the density of states): 26 s on 16 vCPUs (AMD EPYC).", "r²SCAN+SOC single point with band energies (8 atoms, 128 k-points, bands at 10 k-points): 16 s on 16 vCPUs (AMD EPYC).", "Together these used 74 vCPU-minutes."]}}